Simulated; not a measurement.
{"material": "amorphous Zn₀.₆Si₀.₄O₁.₄ on 4H-SiC", "family": "amorphous insulators on GaN and silicon carbide", "design": {"channel": "4H-SiC", "host": "Zn", "guest": "Si", "share": 0.4, "nitrogen": 0}, "what": "one periodic stack of amorphous Zn₀.₆Si₀.₄O₁.₄ and 4H-SiC(0001), with two interfaces", "formula": "Zn30C120H24O82Si140", "method": "Quenched from the melt with the learned potential PET-MAD, and partly relaxed in r²SCAN with the channel's inner planes held. The barriers use this stack's line-up, HSE06 edges for the channel, and dielectric-dependent PBE0 edges for the vibrating glass. The channel is two mirrored halves, whose backs are capped with hydrogen and face each other across a gap.", "check_against_measurements": {"summary": "Barriers for holes were compared with 18 photoemission values from three groups, mostly of simple oxides on GaN. A change of insulator within one group's values was 0.63 eV off, against 1.03 eV for predicting no change, but among the metal oxides alone it was hardly better than predicting no change. Barriers for electrons failed the same check (1.6 eV off, no better than no change), and oxynitrides, the interface's own dipole and the other properties are unchecked.", "properties": {"barrier for holes": {"bar": "missed, with an error in a change of 0.63 eV, where 0.5 was allowed and predicting no change gives 1.03", "least_change_taken_as_resolved": "0.65 eV"}}, "failed": {"barrier for electrons": "an error in a change of 1.63 eV, against a bar of 0.50 and 1.60 for predicting no change"}}, "known_limit": "Against 12 measured cases on GaN and SiC, ten of this method's conduction edges were within about 0.8 eV, as often high as low. MgO's was about 3 eV too low, and that of an oxide of Al and Ti 1.5 eV too high. So a change in the barrier for electrons between insulators was no better than predicting none.", "caveats": ["By our own rule, a cell is partly crystallised if its cations' strongest Bragg peak is over half a perfect crystal's. Glassy ones have 0.15 to 0.4 of it, and some lie between.", "The hybrid's gaps of these glasses can miss those of real films by about 2 eV either way. Silica's is 9.9 eV against a measured 8.9 (Afanas'ev and Stesmans, 2000), and MgO's barriers on GaN are 2.3 eV for holes and 0.1 for electrons, against a measured 1.2 and 2.8 (Supardan and colleagues, 2019)."], "quench_ps": 13.8, "partly_crystallised": false, "strongest_bragg_peak_of_the_cations": 0.222, "barriers_ev": {"electrons": -0.047, "holes": 2.802}, "r2scan_gap_at_one_k_point_ev": 2.466, "largest_force_left_ev_angstrom": 0.161, "structure_from_learned_potential": {"lattice_angstrom": [[9.228, 5.328, 0.0], [-9.228, 5.328, 0.0], [0.0, 0.0, 46.752]], "sites_fractional": [["Si", 0.9988, 0.506, 0.5853], ["Si", 0.1645, 0.8353, 0.5848], ["Si", 0.0021, 0.0066, 0.5864], ["Si", 0.1646, 0.347, 0.5867], ["Si", 0.34, 0.6753, 0.5882], ["Si", 0.3286, 0.1743, 0.5857], ["Si", 0.4979, 0.5002, 0.585], ["Si", 0.6684, 0.838, 0.5881], ["Si", 0.4959, 0.0044, 0.5875], ["Si", 0.666, 0.3338, 0.5864], ["Si", 0.8307, 0.6693, 0.5844], ["Si", 0.8329, 0.1647, 0.5867], ["C", 0.1699, 0.6702, 0.5729], ["C", 0.33, 0.0052, 0.5733], ["C", 0.1645, 0.176, 0.573], ["C", 0.3335, 0.5063, 0.5728], ["C", 0.5027, 0.8408, 0.5737], ["C", 0.4995, 0.3332, 0.5725], ["C", 0.6652, 0.6702, 0.5728], ["C", 0.8344, 0.0004, 0.573], ["C", 0.6655, 0.1674, 0.5736], ["C", 0.8306, 0.5018, 0.5721], ["C", 0.9988, 0.8377, 0.5723], ["C", 0.996, 0.3374, 0.573], ["Si", 0.1679, 0.667, 0.5324], ["Si", 0.333, 0.0009, 0.5325], ["Si", 0.1662, 0.1687, 0.5324], ["Si", 0.3331, 0.5014, 0.5326], ["Si", 0.5006, 0.8347, 0.5331], ["Si", 0.4999, 0.3329, 0.5322], ["Si", 0.6664, 0.6677, 0.5324], ["Si", 0.8332, 0.9995, 0.5326], ["Si", 0.6664, 0.1664, 0.5328], ["Si", 0.8325, 0.4998, 0.532], ["Si", 0.9996, 0.8342, 0.532], ["Si", 0.9992, 0.334, 0.5325], ["C", 0.1667, 0.5, 0.519], ["C", 0.3333, 0.8333, 0.519], ["C", 0.1667, 1.0, 0.519], ["C", 0.3333, 0.3333, 0.519], ["C", 0.5, 0.6667, 0.519], ["C", 0.5, 0.1667, 0.519], ["C", 0.6667, 0.5, 0.519], ["C", 0.8333, 0.8333, 0.519], ["C", 0.6667, 1.0, 0.519], ["C", 0.8333, 0.3333, 0.519], ["C", 0.0, 0.6667, 0.519], ["C", 0.0, 0.1667, 0.519], ["Si", 0.1667, 0.5, 0.4785], ["Si", 0.3333, 0.8333, 0.4785], ["Si", 0.1667, 1.0, 0.4785], ["Si", 0.3333, 0.3333, 0.4785], ["Si", 0.5, 0.6667, 0.4785], ["Si", 0.5, 0.1667, 0.4785], ["Si", 0.6667, 0.5, 0.4785], ["Si", 0.8333, 0.8333, 0.4785], ["Si", 0.6667, 1.0, 0.4785], ["Si", 0.8333, 0.3333, 0.4785], ["Si", 0.0, 0.6667, 0.4785], ["Si", 0.0, 0.1667, 0.4785], ["C", 0.1667, 0.6667, 0.465], ["C", 0.3333, 0.0, 0.465], ["C", 0.1667, 0.1667, 0.465], ["C", 0.3333, 0.5, 0.465], ["C", 0.5, 0.8333, 0.465], ["C", 0.5, 0.3333, 0.465], ["C", 0.6667, 0.6667, 0.465], ["C", 0.8333, 0.0, 0.465], ["C", 0.6667, 0.1667, 0.465], ["C", 0.8333, 0.5, 0.465], ["C", 0.0, 0.8333, 0.465], ["C", 0.0, 0.3333, 0.465], ["Si", 0.1667, 0.6667, 0.4246], ["Si", 0.3333, 0.0, 0.4246], ["Si", 0.1667, 0.1667, 0.4246], ["Si", 0.3333, 0.5, 0.4246], ["Si", 0.5, 0.8333, 0.4246], ["Si", 0.5, 0.3333, 0.4246], ["Si", 0.6667, 0.6667, 0.4246], ["Si", 0.8333, 0.0, 0.4246], ["Si", 0.6667, 0.1667, 0.4246], ["Si", 0.8333, 0.5, 0.4246], ["Si", 0.0, 0.8333, 0.4246], ["Si", 0.0, 0.3333, 0.4246], ["C", 1.0, 0.5, 0.4113], ["C", 0.1667, 0.8333, 0.4113], ["C", 0.0, 0.0, 0.4113], ["C", 0.1667, 0.3333, 0.4113], ["C", 0.3333, 0.6667, 0.4113], ["C", 0.3333, 0.1667, 0.4113], ["C", 0.5, 0.5, 0.4113], ["C", 0.6667, 0.8333, 0.4113], ["C", 0.5, 1.0, 0.4113], ["C", 0.6667, 0.3333, 0.4113], ["C", 0.8333, 0.6667, 0.4113], ["C", 0.8333, 0.1667, 0.4113], ["Si", 1.0, 0.5, 0.3707], ["Si", 0.1667, 0.8333, 0.3707], ["Si", 0.0, 0.0, 0.3707], ["Si", 0.1667, 0.3333, 0.3707], ["Si", 0.3333, 0.6667, 0.3707], ["Si", 0.3333, 0.1667, 0.3707], ["Si", 0.5, 0.5, 0.3707], ["Si", 0.6667, 0.8333, 0.3707], ["Si", 0.5, 1.0, 0.3707], ["Si", 0.6667, 0.3333, 0.3707], ["Si", 0.8333, 0.6667, 0.3707], ["Si", 0.8333, 0.1667, 0.3707], ["C", 0.1667, 0.6667, 0.3573], ["C", 0.3333, 0.0, 0.3573], ["C", 0.1667, 0.1667, 0.3573], ["C", 0.3333, 0.5, 0.3573], ["C", 0.5, 0.8333, 0.3573], ["C", 0.5, 0.3333, 0.3573], ["C", 0.6667, 0.6667, 0.3573], ["C", 0.8333, 0.0, 0.3573], ["C", 0.6667, 0.1667, 0.3573], ["C", 0.8333, 0.5, 0.3573], ["C", 0.0, 0.8333, 0.3573], ["C", 0.0, 0.3333, 0.3573], ["H", 0.1667, 0.6667, 0.3344], ["H", 0.3333, 0.0, 0.3344], ["H", 0.1667, 0.1667, 0.3344], ["H", 0.3333, 0.5, 0.3344], ["H", 0.5, 0.8333, 0.3344], ["H", 0.5, 0.3333, 0.3344], ["H", 0.6667, 0.6667, 0.3344], ["H", 0.8333, 0.0, 0.3344], ["H", 0.6667, 0.1667, 0.3344], ["H", 0.8333, 0.5, 0.3344], ["H", 0.0, 0.8333, 0.3344], ["H", 0.0, 0.3333, 0.3344], ["Si", 0.0039, 0.5035, 0.0003], ["Si", 0.1734, 0.8412, 0.0008], ["Si", 0.0009, 0.9973, 0.9983], ["Si", 0.1691, 0.3334, 0.9987], ["Si", 0.338, 0.6722, 0.9988], ["Si", 0.3346, 0.1646, 0.0017], ["Si", 0.5014, 0.5021, 0.0015], ["Si", 0.6681, 0.8373, 0.9988], ["Si", 0.5022, 0.0046, 0.001], ["Si", 0.6689, 0.3383, 0.0001], ["Si", 0.8326, 0.668, 0.0022], ["Si", 0.8355, 0.1707, 0.9985], ["C", 0.1709, 0.6715, 0.0128], ["C", 0.3364, 0.0019, 0.0154], ["C", 0.1666, 0.1649, 0.013], ["C", 0.3351, 0.5034, 0.0127], ["C", 0.5024, 0.8371, 0.0133], ["C", 0.501, 0.3346, 0.014], ["C", 0.6667, 0.6694, 0.0142], ["C", 0.8368, 0.0037, 0.0122], ["C", 0.67, 0.1716, 0.0128], ["C", 0.8355, 0.5018, 0.014], ["C", 0.0021, 0.8334, 0.0133], ["C", 0.0025, 0.3352, 0.0127], ["Si", 0.1677, 0.6676, 0.0536], ["Si", 0.3337, 0.0, 0.0548], ["Si", 0.1659, 0.1661, 0.0535], ["Si", 0.3336, 0.5008, 0.0535], ["Si", 0.5003, 0.8337, 0.0536], ["Si", 0.5002, 0.3334, 0.0542], ["Si", 0.6663, 0.6674, 0.0542], ["Si", 0.8343, 0.0011, 0.0531], ["Si", 0.6675, 0.1677, 0.0536], ["Si", 0.8336, 0.4999, 0.0542], ["Si", 0.0005, 0.8336, 0.0539], ["Si", 0.0002, 0.333, 0.0533], ["C", 0.1667, 0.5, 0.0672], ["C", 0.3333, 0.8333, 0.0672], ["C", 0.1667, 1.0, 0.0672], ["C", 0.3333, 0.3333, 0.0672], ["C", 0.5, 0.6667, 0.0672], ["C", 0.5, 0.1667, 0.0672], ["C", 0.6667, 0.5, 0.0672], ["C", 0.8333, 0.8333, 0.0672], ["C", 0.6667, 1.0, 0.0672], ["C", 0.8333, 0.3333, 0.0672], ["C", 0.0, 0.6667, 0.0672], ["C", 0.0, 0.1667, 0.0672], ["Si", 0.1667, 0.5, 0.1077], ["Si", 0.3333, 0.8333, 0.1077], ["Si", 0.1667, 1.0, 0.1077], ["Si", 0.3333, 0.3333, 0.1077], ["Si", 0.5, 0.6667, 0.1077], ["Si", 0.5, 0.1667, 0.1077], ["Si", 0.6667, 0.5, 0.1077], ["Si", 0.8333, 0.8333, 0.1077], ["Si", 0.6667, 1.0, 0.1077], ["Si", 0.8333, 0.3333, 0.1077], ["Si", 0.0, 0.6667, 0.1077], ["Si", 0.0, 0.1667, 0.1077], ["C", 0.1667, 0.6667, 0.1212], ["C", 0.3333, 0.0, 0.1212], ["C", 0.1667, 0.1667, 0.1212], ["C", 0.3333, 0.5, 0.1212], ["C", 0.5, 0.8333, 0.1212], ["C", 0.5, 0.3333, 0.1212], ["C", 0.6667, 0.6667, 0.1212], ["C", 0.8333, 0.0, 0.1212], ["C", 0.6667, 0.1667, 0.1212], ["C", 0.8333, 0.5, 0.1212], ["C", 0.0, 0.8333, 0.1212], ["C", 0.0, 0.3333, 0.1212], ["Si", 0.1667, 0.6667, 0.1616], ["Si", 0.3333, 0.0, 0.1616], ["Si", 0.1667, 0.1667, 0.1616], ["Si", 0.3333, 0.5, 0.1616], ["Si", 0.5, 0.8333, 0.1616], ["Si", 0.5, 0.3333, 0.1616], ["Si", 0.6667, 0.6667, 0.1616], ["Si", 0.8333, 0.0, 0.1616], ["Si", 0.6667, 0.1667, 0.1616], ["Si", 0.8333, 0.5, 0.1616], ["Si", 0.0, 0.8333, 0.1616], ["Si", 0.0, 0.3333, 0.1616], ["C", 1.0, 0.5, 0.1749], ["C", 0.1667, 0.8333, 0.1749], ["C", 0.0, 0.0, 0.1749], ["C", 0.1667, 0.3333, 0.1749], ["C", 0.3333, 0.6667, 0.1749], ["C", 0.3333, 0.1667, 0.1749], ["C", 0.5, 0.5, 0.1749], ["C", 0.6667, 0.8333, 0.1749], ["C", 0.5, 1.0, 0.1749], ["C", 0.6667, 0.3333, 0.1749], ["C", 0.8333, 0.6667, 0.1749], ["C", 0.8333, 0.1667, 0.1749], ["Si", 1.0, 0.5, 0.2154], ["Si", 0.1667, 0.8333, 0.2154], ["Si", 0.0, 0.0, 0.2154], ["Si", 0.1667, 0.3333, 0.2154], ["Si", 0.3333, 0.6667, 0.2154], ["Si", 0.3333, 0.1667, 0.2154], ["Si", 0.5, 0.5, 0.2154], ["Si", 0.6667, 0.8333, 0.2154], ["Si", 0.5, 1.0, 0.2154], ["Si", 0.6667, 0.3333, 0.2154], ["Si", 0.8333, 0.6667, 0.2154], ["Si", 0.8333, 0.1667, 0.2154], ["C", 0.1667, 0.6667, 0.2289], ["C", 0.3333, 0.0, 0.2289], ["C", 0.1667, 0.1667, 0.2289], ["C", 0.3333, 0.5, 0.2289], ["C", 0.5, 0.8333, 0.2289], ["C", 0.5, 0.3333, 0.2289], ["C", 0.6667, 0.6667, 0.2289], ["C", 0.8333, 0.0, 0.2289], ["C", 0.6667, 0.1667, 0.2289], ["C", 0.8333, 0.5, 0.2289], ["C", 0.0, 0.8333, 0.2289], ["C", 0.0, 0.3333, 0.2289], ["H", 0.1667, 0.6667, 0.2518], ["H", 0.3333, 0.0, 0.2518], ["H", 0.1667, 0.1667, 0.2518], ["H", 0.3333, 0.5, 0.2518], ["H", 0.5, 0.8333, 0.2518], ["H", 0.5, 0.3333, 0.2518], ["H", 0.6667, 0.6667, 0.2518], ["H", 0.8333, 0.0, 0.2518], ["H", 0.6667, 0.1667, 0.2518], ["H", 0.8333, 0.5, 0.2518], ["H", 0.0, 0.8333, 0.2518], ["H", 0.0, 0.3333, 0.2518], ["O", 0.1405, 0.8169, 0.6198], ["O", 0.4497, 0.7075, 0.9092], ["Zn", 0.8252, 0.9353, 0.9408], ["Si", 0.1647, 0.9618, 0.7551], ["Zn", 0.5609, 0.6672, 0.8397], ["O", 0.5601, 0.809, 0.6792], ["O", 0.089, 0.5955, 0.7115], ["O", 0.6392, 0.739, 0.7272], ["Zn", 0.4084, 0.5176, 0.8981], ["O", 0.484, 0.1882, 0.6863], ["O", 0.3316, 0.8605, 0.9252], ["O", 0.7312, 0.4324, 0.6808], ["Si", 0.6968, 0.5382, 0.885], ["O", 0.9945, 0.9684, 0.9637], ["Zn", 0.6516, 0.5897, 0.7465], ["O", 0.1956, 0.8755, 0.9655], ["O", 0.9645, 0.3472, 0.665], ["Zn", 0.1542, 0.855, 0.6848], ["Zn", 0.0586, 0.7293, 0.8455], ["O", 0.9001, 0.3606, 0.9194], ["O", 0.3359, 0.0715, 0.7604], ["O", 0.9284, 0.9482, 0.8537], ["O", 0.8507, 0.6844, 0.875], ["O", 0.3658, 0.6569, 0.719], ["O", 0.5641, 0.554, 0.8714], ["Zn", 0.1171, 0.1526, 0.9054], ["O", 0.8865, 0.9167, 0.6832], ["Zn", 0.7708, 0.2531, 0.6453], ["O", 0.1796, 0.3312, 0.9648], ["O", 0.6016, 0.1406, 0.7822], ["O", 0.8117, 0.6554, 0.9667], ["Si", 0.4314, 0.0904, 0.7896], ["O", 0.6733, 0.3681, 0.9647], ["O", 0.8244, 0.1753, 0.9636], ["O", 0.3611, 0.6896, 0.6229], ["O", 0.2352, 0.5131, 0.6727], ["O", 0.8384, 0.1516, 0.6208], ["O", 0.6725, 0.277, 0.7264], ["Zn", 0.735, 0.7067, 0.6892], ["Si", 0.1612, 0.1107, 0.6432], ["O", 0.0288, 0.237, 0.7756], ["Si", 0.3274, 0.7071, 0.9302], ["O", 0.3102, 0.1815, 0.6213], ["O", 0.161, 0.3772, 0.73], ["Si", 0.3547, 0.0025, 0.9475], ["O", 0.4938, 0.0909, 0.863], ["Zn", 0.4271, 0.1213, 0.6487], ["O", 0.6544, 0.4398, 0.8182], ["Zn", 0.2762, 0.7651, 0.7784], ["O", 0.1414, 0.2269, 0.6627], ["Si", 0.5976, 0.3344, 0.703], ["Zn", 0.2967, 0.9663, 0.8877], ["O", 0.5173, 0.4936, 0.9655], ["Zn", 0.5876, 0.1931, 0.8988], ["O", 0.4122, 0.2003, 0.8104], ["Si", 0.7812, 0.5932, 0.8052], ["O", 0.8457, 0.6656, 0.6201], ["O", 0.7769, 0.5478, 0.77], ["Zn", 0.5733, 0.2696, 0.8425], ["Si", 0.0121, 0.5232, 0.9313], ["O", 0.4902, 0.0168, 0.9665], ["O", 0.5914, 0.8595, 0.8491], ["Zn", 0.4576, 0.869, 0.6515], ["O", 0.9706, 0.6411, 0.9224], ["Zn", 0.9686, 0.6226, 0.7445], ["Zn", 0.7448, 0.3278, 0.765], ["Zn", 0.3226, 0.3039, 0.9462], ["O", 0.4757, 0.0083, 0.6224], ["Si", 0.9529, 0.0648, 0.769], ["O", 0.9423, 0.6445, 0.8154], ["O", 0.9949, 0.531, 0.6205], ["Zn", 0.0177, 0.8186, 0.9399], ["Si", 0.2397, 0.6338, 0.6956], ["O", 0.3447, 0.6825, 0.9641], ["Si", 0.9426, 0.913, 0.7152], ["O", 0.2118, 0.0219, 0.6627], ["O", 0.3879, 0.1056, 0.9186], ["O", 0.9923, 0.6839, 0.6665], ["O", 0.942, 0.1287, 0.9198], ["Zn", 0.6166, 0.0977, 0.7049], ["Si", 0.8402, 0.1937, 0.9285], ["O", 0.4962, 0.4888, 0.619], ["O", 0.1354, 0.7978, 0.7603], ["Zn", 0.6172, 0.9588, 0.7712], ["O", 0.9089, 0.0173, 0.7357], ["O", 0.0083, 0.5095, 0.9661], ["Si", 0.5348, 0.7902, 0.7135], ["O", 0.771, 0.8452, 0.9028], ["O", 0.6712, 0.8343, 0.623], ["O", 0.8805, 0.739, 0.7227], ["O", 0.3932, 0.5274, 0.8181], ["O", 0.665, 0.8364, 0.9648], ["O", 0.1208, 0.9711, 0.7212], ["Zn", 0.4339, 0.9075, 0.8426], ["Si", 0.0847, 0.3907, 0.7584], ["Zn", 0.4597, 0.3935, 0.8028], ["O", 0.0219, 0.0207, 0.6219], ["O", 0.445, 0.4976, 0.7668], ["O", 0.527, 0.4179, 0.7202], ["O", 0.6806, 0.3825, 0.878], ["Si", 0.1182, 0.3657, 0.6551], ["O", 0.5832, 0.5699, 0.6694], ["Si", 0.6723, 0.5123, 0.9527], ["O", 0.7213, 0.7059, 0.8105], ["Zn", 0.7726, 0.9805, 0.6539], ["Zn", 0.6208, 0.8928, 0.8917], ["O", 0.2957, 0.7922, 0.6805], ["Zn", 0.4982, 0.6428, 0.6432], ["Zn", 0.9301, 0.4885, 0.6853], ["O", 0.2357, 0.8165, 0.8611], ["O", 0.5598, 0.9363, 0.7304], ["O", 0.298, 0.3209, 0.9063], ["O", 0.3401, 0.1501, 0.9666], ["Zn", 0.3533, 0.4262, 0.7255], ["O", 0.6657, 0.3304, 0.622], ["O", 0.9528, 0.4269, 0.7577], ["Zn", 0.7914, 0.9104, 0.8251], ["O", 0.6623, 0.5304, 0.9194], ["O", 0.6853, 0.091, 0.9121], ["O", 0.4568, 0.7559, 0.7822], ["Si", 0.901, 0.8582, 0.8826], ["O", 0.0552, 0.9391, 0.9015], ["Zn", 0.6477, 0.479, 0.6436], ["Si", 0.3821, 0.5822, 0.7862], ["O", 0.1747, 0.5692, 0.9201], ["O", 0.1585, 0.3765, 0.621], ["O", 0.3655, 0.9313, 0.8044], ["O", 0.0657, 0.004, 0.7755], ["O", 0.2106, 0.5296, 0.7784], ["O", 0.8026, 0.9908, 0.7875], ["Si", 0.9969, 0.6768, 0.6327], ["O", 0.6701, 0.0798, 0.6678]]}, "structure_after_r2scan": {"lattice_angstrom": [[9.228, 5.328, 0.0], [-9.228, 5.328, 0.0], [0.0, 0.0, 46.752]], "sites_fractional": [["Si", 0.9987, 0.5021, 0.5852], ["Si", 0.1638, 0.8307, 0.5851], ["Si", 0.0025, 0.0021, 0.5863], ["Si", 0.1637, 0.3417, 0.5862], ["Si", 0.3396, 0.6699, 0.588], ["Si", 0.3286, 0.17, 0.5856], ["Si", 0.4957, 0.4963, 0.5854], ["Si", 0.6687, 0.835, 0.588], ["Si", 0.4967, 0.0, 0.5872], ["Si", 0.6675, 0.3311, 0.586], ["Si", 0.8311, 0.6665, 0.5845], ["Si", 0.8332, 0.1609, 0.5862], ["C", 0.1697, 0.6669, 0.573], ["C", 0.33, 0.0014, 0.5737], ["C", 0.1647, 0.1721, 0.573], ["C", 0.3325, 0.502, 0.5726], ["C", 0.5025, 0.837, 0.5737], ["C", 0.4995, 0.3308, 0.5729], ["C", 0.6642, 0.6663, 0.5733], ["C", 0.835, 0.9968, 0.5728], ["C", 0.6656, 0.1642, 0.5733], ["C", 0.8312, 0.4995, 0.572], ["C", 0.9995, 0.8346, 0.5722], ["C", 0.9958, 0.3341, 0.5727], ["Si", 0.1678, 0.6664, 0.5325], ["Si", 0.3328, 0.0001, 0.5326], ["Si", 0.1661, 0.1679, 0.5324], ["Si", 0.3329, 0.5007, 0.5325], ["Si", 0.5008, 0.8341, 0.533], ["Si", 0.4999, 0.3325, 0.5323], ["Si", 0.6662, 0.667, 0.5326], ["Si", 0.8334, 0.9987, 0.5325], ["Si", 0.6663, 0.1658, 0.5327], ["Si", 0.8326, 0.4993, 0.532], ["Si", 0.9997, 0.8338, 0.5321], ["Si", 0.9992, 0.3336, 0.5324], ["C", 0.1667, 0.5, 0.519], ["C", 0.3333, 0.8333, 0.519], ["C", 0.1667, 1.0, 0.519], ["C", 0.3333, 0.3333, 0.519], ["C", 0.5, 0.6667, 0.519], ["C", 0.5, 0.1667, 0.519], ["C", 0.6667, 0.5, 0.519], ["C", 0.8333, 0.8333, 0.519], ["C", 0.6667, 1.0, 0.519], ["C", 0.8333, 0.3333, 0.519], ["C", 0.0, 0.6667, 0.519], ["C", 0.0, 0.1667, 0.519], ["Si", 0.1667, 0.5, 0.4785], ["Si", 0.3333, 0.8333, 0.4785], ["Si", 0.1667, 1.0, 0.4785], ["Si", 0.3333, 0.3333, 0.4785], ["Si", 0.5, 0.6667, 0.4785], ["Si", 0.5, 0.1667, 0.4785], ["Si", 0.6667, 0.5, 0.4785], ["Si", 0.8333, 0.8333, 0.4785], ["Si", 0.6667, 1.0, 0.4785], ["Si", 0.8333, 0.3333, 0.4785], ["Si", 0.0, 0.6667, 0.4785], ["Si", 0.0, 0.1667, 0.4785], ["C", 0.1667, 0.6667, 0.465], ["C", 0.3333, 0.0, 0.465], ["C", 0.1667, 0.1667, 0.465], ["C", 0.3333, 0.5, 0.465], ["C", 0.5, 0.8333, 0.465], ["C", 0.5, 0.3333, 0.465], ["C", 0.6667, 0.6667, 0.465], ["C", 0.8333, 0.0, 0.465], ["C", 0.6667, 0.1667, 0.465], ["C", 0.8333, 0.5, 0.465], ["C", 0.0, 0.8333, 0.465], ["C", 0.0, 0.3333, 0.465], ["Si", 0.1667, 0.6667, 0.4246], ["Si", 0.3333, 0.0, 0.4246], ["Si", 0.1667, 0.1667, 0.4246], ["Si", 0.3333, 0.5, 0.4246], ["Si", 0.5, 0.8333, 0.4246], ["Si", 0.5, 0.3333, 0.4246], ["Si", 0.6667, 0.6667, 0.4246], ["Si", 0.8333, 0.0, 0.4246], ["Si", 0.6667, 0.1667, 0.4246], ["Si", 0.8333, 0.5, 0.4246], ["Si", 0.0, 0.8333, 0.4246], ["Si", 0.0, 0.3333, 0.4246], ["C", 1.0, 0.5, 0.4113], ["C", 0.1667, 0.8333, 0.4113], ["C", 0.0, 0.0, 0.4113], ["C", 0.1667, 0.3333, 0.4113], ["C", 0.3333, 0.6667, 0.4113], ["C", 0.3333, 0.1667, 0.4113], ["C", 0.5, 0.5, 0.4113], ["C", 0.6667, 0.8333, 0.4113], ["C", 0.5, 1.0, 0.4113], ["C", 0.6667, 0.3333, 0.4113], ["C", 0.8333, 0.6667, 0.4113], ["C", 0.8333, 0.1667, 0.4113], ["Si", 1.0, 0.5, 0.3707], ["Si", 0.1667, 0.8333, 0.3707], ["Si", 0.0, 0.0, 0.3707], ["Si", 0.1667, 0.3333, 0.3707], ["Si", 0.3333, 0.6667, 0.3707], ["Si", 0.3333, 0.1667, 0.3707], ["Si", 0.5, 0.5, 0.3707], ["Si", 0.6667, 0.8333, 0.3707], ["Si", 0.5, 1.0, 0.3707], ["Si", 0.6667, 0.3333, 0.3707], ["Si", 0.8333, 0.6667, 0.3707], ["Si", 0.8333, 0.1667, 0.3707], ["C", 0.1667, 0.6667, 0.3573], ["C", 0.3333, 0.0, 0.3573], ["C", 0.1667, 0.1667, 0.3573], ["C", 0.3333, 0.5, 0.3573], ["C", 0.5, 0.8333, 0.3573], ["C", 0.5, 0.3333, 0.3573], ["C", 0.6667, 0.6667, 0.3573], ["C", 0.8333, 0.0, 0.3573], ["C", 0.6667, 0.1667, 0.3573], ["C", 0.8333, 0.5, 0.3573], ["C", 0.0, 0.8333, 0.3573], ["C", 0.0, 0.3333, 0.3573], ["H", 0.1667, 0.6667, 0.3344], ["H", 0.3333, 0.0, 0.3344], ["H", 0.1667, 0.1667, 0.3344], ["H", 0.3333, 0.5, 0.3344], ["H", 0.5, 0.8333, 0.3344], ["H", 0.5, 0.3333, 0.3344], ["H", 0.6667, 0.6667, 0.3344], ["H", 0.8333, 0.0, 0.3344], ["H", 0.6667, 0.1667, 0.3344], ["H", 0.8333, 0.5, 0.3344], ["H", 0.0, 0.8333, 0.3344], ["H", 0.0, 0.3333, 0.3344], ["Si", 0.0016, 0.4993, 0.0003], ["Si", 0.1711, 0.8365, 0.001], ["Si", 0.9993, 0.9937, 0.998], ["Si", 0.1673, 0.3304, 0.9987], ["Si", 0.3359, 0.6677, 0.9992], ["Si", 0.3334, 0.161, 0.0015], ["Si", 0.4997, 0.4985, 0.0014], ["Si", 0.6659, 0.8334, 0.9987], ["Si", 0.5001, 0.0004, 0.0007], ["Si", 0.6673, 0.3344, 0.0005], ["Si", 0.8305, 0.6639, 0.0019], ["Si", 0.8335, 0.1667, 0.9983], ["C", 0.1687, 0.6674, 0.0128], ["C", 0.3348, 0.9984, 0.0152], ["C", 0.1655, 0.162, 0.0127], ["C", 0.3337, 0.4999, 0.0128], ["C", 0.5006, 0.8338, 0.0131], ["C", 0.4993, 0.3312, 0.014], ["C", 0.6655, 0.6663, 0.014], ["C", 0.8353, 0.0005, 0.0119], ["C", 0.6681, 0.1676, 0.0126], ["C", 0.8344, 0.499, 0.014], ["C", 0.0001, 0.8299, 0.0131], ["C", 0.0004, 0.3317, 0.0126], ["Si", 0.1673, 0.667, 0.0536], ["Si", 0.3334, 0.9995, 0.0547], ["Si", 0.1656, 0.1654, 0.0533], ["Si", 0.3334, 0.5001, 0.0535], ["Si", 0.5001, 0.8333, 0.0535], ["Si", 0.4997, 0.3327, 0.0542], ["Si", 0.666, 0.6668, 0.0541], ["Si", 0.8341, 0.0005, 0.0529], ["Si", 0.6672, 0.167, 0.0535], ["Si", 0.8335, 0.4995, 0.0541], ["Si", 1.0, 0.8328, 0.0538], ["Si", 0.9999, 0.3324, 0.0533], ["C", 0.1667, 0.5, 0.0672], ["C", 0.3333, 0.8333, 0.0672], ["C", 0.1667, 1.0, 0.0672], ["C", 0.3333, 0.3333, 0.0672], ["C", 0.5, 0.6667, 0.0672], ["C", 0.5, 0.1667, 0.0672], ["C", 0.6667, 0.5, 0.0672], ["C", 0.8333, 0.8333, 0.0672], ["C", 0.6667, 1.0, 0.0672], ["C", 0.8333, 0.3333, 0.0672], ["C", 0.0, 0.6667, 0.0672], ["C", 0.0, 0.1667, 0.0672], ["Si", 0.1667, 0.5, 0.1077], ["Si", 0.3333, 0.8333, 0.1077], ["Si", 0.1667, 1.0, 0.1077], ["Si", 0.3333, 0.3333, 0.1077], ["Si", 0.5, 0.6667, 0.1077], ["Si", 0.5, 0.1667, 0.1077], ["Si", 0.6667, 0.5, 0.1077], ["Si", 0.8333, 0.8333, 0.1077], ["Si", 0.6667, 1.0, 0.1077], ["Si", 0.8333, 0.3333, 0.1077], ["Si", 0.0, 0.6667, 0.1077], ["Si", 0.0, 0.1667, 0.1077], ["C", 0.1667, 0.6667, 0.1212], ["C", 0.3333, 0.0, 0.1212], ["C", 0.1667, 0.1667, 0.1212], ["C", 0.3333, 0.5, 0.1212], ["C", 0.5, 0.8333, 0.1212], ["C", 0.5, 0.3333, 0.1212], ["C", 0.6667, 0.6667, 0.1212], ["C", 0.8333, 0.0, 0.1212], ["C", 0.6667, 0.1667, 0.1212], ["C", 0.8333, 0.5, 0.1212], ["C", 0.0, 0.8333, 0.1212], ["C", 0.0, 0.3333, 0.1212], ["Si", 0.1667, 0.6667, 0.1616], ["Si", 0.3333, 0.0, 0.1616], ["Si", 0.1667, 0.1667, 0.1616], ["Si", 0.3333, 0.5, 0.1616], ["Si", 0.5, 0.8333, 0.1616], ["Si", 0.5, 0.3333, 0.1616], ["Si", 0.6667, 0.6667, 0.1616], ["Si", 0.8333, 0.0, 0.1616], ["Si", 0.6667, 0.1667, 0.1616], ["Si", 0.8333, 0.5, 0.1616], ["Si", 0.0, 0.8333, 0.1616], ["Si", 0.0, 0.3333, 0.1616], ["C", 1.0, 0.5, 0.1749], ["C", 0.1667, 0.8333, 0.1749], ["C", 0.0, 0.0, 0.1749], ["C", 0.1667, 0.3333, 0.1749], ["C", 0.3333, 0.6667, 0.1749], ["C", 0.3333, 0.1667, 0.1749], ["C", 0.5, 0.5, 0.1749], ["C", 0.6667, 0.8333, 0.1749], ["C", 0.5, 1.0, 0.1749], ["C", 0.6667, 0.3333, 0.1749], ["C", 0.8333, 0.6667, 0.1749], ["C", 0.8333, 0.1667, 0.1749], ["Si", 1.0, 0.5, 0.2154], ["Si", 0.1667, 0.8333, 0.2154], ["Si", 0.0, 0.0, 0.2154], ["Si", 0.1667, 0.3333, 0.2154], ["Si", 0.3333, 0.6667, 0.2154], ["Si", 0.3333, 0.1667, 0.2154], ["Si", 0.5, 0.5, 0.2154], ["Si", 0.6667, 0.8333, 0.2154], ["Si", 0.5, 1.0, 0.2154], ["Si", 0.6667, 0.3333, 0.2154], ["Si", 0.8333, 0.6667, 0.2154], ["Si", 0.8333, 0.1667, 0.2154], ["C", 0.1667, 0.6667, 0.2289], ["C", 0.3333, 0.0, 0.2289], ["C", 0.1667, 0.1667, 0.2289], ["C", 0.3333, 0.5, 0.2289], ["C", 0.5, 0.8333, 0.2289], ["C", 0.5, 0.3333, 0.2289], ["C", 0.6667, 0.6667, 0.2289], ["C", 0.8333, 0.0, 0.2289], ["C", 0.6667, 0.1667, 0.2289], ["C", 0.8333, 0.5, 0.2289], ["C", 0.0, 0.8333, 0.2289], ["C", 0.0, 0.3333, 0.2289], ["H", 0.1667, 0.6667, 0.2518], ["H", 0.3333, 0.0, 0.2518], ["H", 0.1667, 0.1667, 0.2518], ["H", 0.3333, 0.5, 0.2518], ["H", 0.5, 0.8333, 0.2518], ["H", 0.5, 0.3333, 0.2518], ["H", 0.6667, 0.6667, 0.2518], ["H", 0.8333, 0.0, 0.2518], ["H", 0.6667, 0.1667, 0.2518], ["H", 0.8333, 0.5, 0.2518], ["H", 0.0, 0.8333, 0.2518], ["H", 0.0, 0.3333, 0.2518], ["O", 0.1407, 0.8094, 0.6205], ["O", 0.4429, 0.6901, 0.9095], ["Zn", 0.8203, 0.9237, 0.9408], ["Si", 0.1386, 0.9271, 0.7555], ["Zn", 0.5379, 0.635, 0.8394], ["O", 0.5531, 0.7886, 0.679], ["O", 0.0851, 0.582, 0.7116], ["O", 0.6274, 0.7278, 0.7323], ["Zn", 0.3966, 0.4985, 0.8991], ["O", 0.524, 0.2501, 0.6746], ["O", 0.3269, 0.8458, 0.9252], ["O", 0.7632, 0.4554, 0.7009], ["Si", 0.6815, 0.5121, 0.8848], ["O", 0.993, 0.9629, 0.9631], ["Zn", 0.6444, 0.5724, 0.7444], ["O", 0.1908, 0.8668, 0.9653], ["O", 0.9556, 0.3255, 0.6641], ["Zn", 0.148, 0.8429, 0.6862], ["Zn", 0.0324, 0.6924, 0.8465], ["O", 0.8949, 0.3486, 0.9191], ["O", 0.3092, 0.0344, 0.7613], ["O", 0.912, 0.9181, 0.8527], ["O", 0.8365, 0.6585, 0.8747], ["O", 0.3578, 0.6296, 0.7175], ["O", 0.5494, 0.53, 0.8716], ["Zn", 0.1078, 0.1304, 0.9055], ["O", 0.8821, 0.8955, 0.6824], ["Zn", 0.7574, 0.229, 0.6437], ["O", 0.1754, 0.3275, 0.9646], ["O", 0.576, 0.1036, 0.7823], ["O", 0.8082, 0.6486, 0.9661], ["Si", 0.4069, 0.0548, 0.7902], ["O", 0.6703, 0.3613, 0.965], ["O", 0.8213, 0.1668, 0.9633], ["O", 0.3613, 0.6778, 0.6226], ["O", 0.2241, 0.4992, 0.6718], ["O", 0.8364, 0.1425, 0.6201], ["O", 0.6036, 0.2173, 0.727], ["Zn", 0.7947, 0.6572, 0.6831], ["Si", 0.1623, 0.1004, 0.6433], ["O", 0.0046, 0.2061, 0.7756], ["Si", 0.3221, 0.6926, 0.9307], ["O", 0.3108, 0.1726, 0.6217], ["O", 0.1369, 0.3492, 0.7296], ["Si", 0.3479, 0.9903, 0.9475], ["O", 0.474, 0.059, 0.8632], ["Zn", 0.4184, 0.0967, 0.6482], ["O", 0.6286, 0.405, 0.8175], ["Zn", 0.2438, 0.7295, 0.7799], ["O", 0.1407, 0.2158, 0.6626], ["Si", 0.5922, 0.3302, 0.7048], ["Zn", 0.275, 0.933, 0.8881], ["O", 0.5148, 0.4885, 0.9654], ["Zn", 0.569, 0.1653, 0.8988], ["O", 0.389, 0.1665, 0.8108], ["Si", 0.758, 0.558, 0.8048], ["O", 0.8492, 0.6662, 0.6198], ["O", 0.7522, 0.5123, 0.7695], ["Zn", 0.5498, 0.2375, 0.8426], ["Si", 0.0069, 0.5109, 0.9313], ["O", 0.4857, 0.0087, 0.966], ["O", 0.5743, 0.8302, 0.8491], ["Zn", 0.4401, 0.8406, 0.6498], ["O", 0.9689, 0.6307, 0.9216], ["Zn", 0.9403, 0.5865, 0.7434], ["Zn", 0.7112, 0.289, 0.7637], ["Zn", 0.3117, 0.2906, 0.9466], ["O", 0.4799, 0.9981, 0.6227], ["Si", 0.9284, 0.0344, 0.7688], ["O", 0.9178, 0.6054, 0.8157], ["O", 0.9939, 0.5247, 0.6206], ["Zn", 0.0104, 0.8042, 0.9406], ["Si", 0.2331, 0.6182, 0.6952], ["O", 0.3406, 0.6726, 0.9644], ["Si", 0.9221, 0.8904, 0.7154], ["O", 0.2161, 0.0148, 0.664], ["O", 0.3704, 0.0843, 0.9178], ["O", 0.9814, 0.6711, 0.6668], ["O", 0.934, 0.1143, 0.9189], ["Zn", 0.6167, 0.073, 0.7062], ["Si", 0.834, 0.1812, 0.9283], ["O", 0.4825, 0.4795, 0.6196], ["O", 0.1058, 0.762, 0.7606], ["Zn", 0.5901, 0.9149, 0.7707], ["O", 0.8909, 0.9985, 0.7349], ["O", 0.0022, 0.5018, 0.9659], ["Si", 0.5277, 0.7651, 0.7136], ["O", 0.763, 0.8259, 0.903], ["O", 0.6717, 0.8298, 0.6231], ["O", 0.8645, 0.7205, 0.7241], ["O", 0.3667, 0.4945, 0.8188], ["O", 0.6605, 0.8301, 0.9646], ["O", 0.1023, 0.9451, 0.7213], ["Zn", 0.4133, 0.8742, 0.8433], ["Si", 0.0569, 0.3575, 0.7578], ["Zn", 0.4346, 0.3591, 0.8022], ["O", 0.025, 0.011, 0.6219], ["O", 0.4122, 0.4603, 0.7677], ["O", 0.505, 0.399, 0.7206], ["O", 0.6614, 0.3551, 0.8774], ["Si", 0.113, 0.3507, 0.6542], ["O", 0.6098, 0.5645, 0.6692], ["Si", 0.6674, 0.5031, 0.9528], ["O", 0.6995, 0.672, 0.8101], ["Zn", 0.7606, 0.9524, 0.6578], ["Zn", 0.6133, 0.8731, 0.8917], ["O", 0.2885, 0.7785, 0.6806], ["Zn", 0.5253, 0.6458, 0.6442], ["Zn", 0.9284, 0.4535, 0.687], ["O", 0.2132, 0.7826, 0.8612], ["O", 0.5392, 0.908, 0.7299], ["O", 0.2868, 0.3015, 0.9064], ["O", 0.3383, 0.1431, 0.9663], ["Zn", 0.3329, 0.4068, 0.727], ["O", 0.6692, 0.3245, 0.6216], ["O", 0.9195, 0.3852, 0.7546], ["Zn", 0.7711, 0.8761, 0.8248], ["O", 0.6552, 0.5105, 0.9193], ["O", 0.6791, 0.0762, 0.9117], ["O", 0.4248, 0.7198, 0.7824], ["Si", 0.8887, 0.8338, 0.8822], ["O", 0.045, 0.918, 0.9005], ["Zn", 0.5872, 0.4167, 0.6446], ["Si", 0.351, 0.5461, 0.7868], ["O", 0.1696, 0.5543, 0.9205], ["O", 0.1544, 0.3647, 0.6206], ["O", 0.3397, 0.8965, 0.8053], ["O", 0.0375, 0.9695, 0.7751], ["O", 0.1786, 0.495, 0.7787], ["O", 0.7784, 0.9575, 0.7871], ["Si", 0.9936, 0.669, 0.6325], ["O", 0.6693, 0.0677, 0.6693]]}, "definitions": "The barrier for holes is the channel's valence edge less the insulator's, and that for electrons is the insulator's conduction edge less the channel's. By our own rule, the glass's valence edge passes over one filled level for every 20 anions, which in oxides usually puts it 0.2 to 0.7 eV under the highest, and with nitrogen can put it further. Its conduction edge passes over up to as many empty levels that are spread over fewer than ten atoms.", "run_times": ["r²SCAN and HSE06 on the channel's crystal (8 atoms): 8 s on 16 vCPUs (Intel Xeon).", "melt, quench and vibrations of the glass with PET-MAD, 6 runs (127 atoms): 2,845 to 3,026 s each on 4 vCPUs (AMD EPYC).", "r²SCAN relaxation of the glass in the DFT code, 6 runs (127 atoms): 466 to 552 s each on 16 vCPUs (AMD EPYC, Intel Xeon).", "levels of the glass in the DFT code, once with HSE06 and twice with dielectric-dependent PBE0, 6 runs (127 atoms): 373 to 699 s each on 16 vCPUs (AMD EPYC).", "melt and quench of the insulator on the channel with PET-MAD, 10 runs (300 atoms): 920 to 1,855 s each on 16 vCPUs (AMD EPYC, Intel Xeon).", "r²SCAN relaxation of the stack in the DFT code, 10 runs (396 atoms): 322 to 882 s each on 16 vCPUs (Intel Xeon)."]}